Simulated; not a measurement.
{"formula": "WMn2Pd9", "space_group": "P4/mmm", "property": "magnetocrystalline anisotropy and orbital moments", "method": {"name": "r²SCAN with spin–orbit coupling, in the projected form, by second variation, summed by tetrahedra", "program": "dft", "known_error": "On 20 ferromagnetic metals in our tests, given their measured structures and orders, it had the measured easy direction for 16 and the anisotropy constant within a factor of two for 10, but another order can reverse its sign. r²SCAN has no unique form for spins that can tilt. On 60 random magnets with small cells, in the DFT code but with smearing, older PAW data and coarser k-meshes, the spin–orbit part in its multicollinear form, which we trust less, differed from the projected form's by a median of 21%, and had the other sign for 6. In the projected form, second variation came within 10% of self-consistent runs for 56 of the 58 of those that had both."}, "notes": ["In the calculated order, spins are opposed in all of the Mn–Mn pairs at 3.82 Å and in none at 3.89 Å. The real crystal's pattern can be another.", "With so heavy an element, second variation can be a third off a self-consistent result.", "The anisotropy is for 0 K, and includes the dipolar energy. We haven't tested the orbital moments against measurements.", "An element's sites are numbered as they come in the structure.", "The remaining notes are on the crystal's structure and ground state.", "r²SCAN can give a metal moments that are too large, or that the real one lacks, and can choose the wrong order."], "values": {"anisotropy_constant_MJ_per_m3": -0.39, "anisotropy_energy_meV_per_magnetic_atom": -0.22, "easy_plane_at_right_angles_to": "c", "direction_is_clear_of_the_k_point_error": true, "orbital_moments_μB": {"spins along c": {"W": -0.039, "Mn": 0.017, "Pd1": 0.004, "Pd3": 0.002, "Pd4": 0.006}, "spins along a": {"W": -0.021, "Mn": 0.018, "Pd1": 0.005, "Pd3": 0.006, "Pd4": 0.003}}}, "structure": {"cell": {"a": 3.892, "c": 11.808}, "sites": [["W", "1a", 0, 0, 0], ["Mn", "2g", 0, 0, 0.3384], ["Pd", "1c", 0.5, 0.5, 0], ["Pd", "2e", 0, 0.5, 0.5], ["Pd", "2h", 0.5, 0.5, 0.3297], ["Pd", "4i", 0, 0.5, 0.1599]], "relaxed_in": "r²SCAN", "starting_structure": "a calculated one from the Alexandria database"}, "ground_state": {"method": "r²SCAN", "program": "dft", "energy_above_hull_meV_per_atom": 15, "magnetic_order": "antiferromagnetic"}, "notes_on_the_results": {"notes": ["Spin–orbit coupling is added to the collinear state by second variation. In r²SCAN the spin moments within atomic spheres are W ±0.11, Mn ±4.23, Pd1 ±0.04, Pd3 ±0.11, Pd4 ±0.06 μB.", "The spins lie in the plane at right angles to c. Along c they cost 0.216 meV per magnetic atom more, so K = −0.388 MJ/m³, to within about 0.024 from the k-points and how they are summed.", "In meV per magnetic atom, the energy along a less that along c is made of −0.113 from spin–orbit coupling in second variation with smearing, +0.027 from removing the smearing and −0.130 from the dipolar fields between the atoms (without a sample's shape). Half the change in each element's spin–orbit energy is W −0.047, Mn +0.052, Pd −0.113. That splits what two elements cause together equally between them, and would add up to the first part if second order were exact.", "Orbital moments are means over a site's atoms, projected on orthogonalised (Löwdin) atomic orbitals, in second variation, and positive where parallel to the atom's spin.", "The dipolar part is summed over the spin density of the run without spin–orbit coupling. It leaves out each atom's field on itself, taking an atom to be all the points that lie nearest to it.", "In its projected form, r²SCAN sees the spin density only along the direction that is being tested, so a tilt of the spins away from that direction has no exchange field.", "The finest k-mesh has 784 points. The directions' energies are summed on it by tetrahedra, which have no smearing but converge more slowly with the k-mesh. The density, the spin and orbital moments and the elements' shares have a Gaussian smearing of 0.1 eV. The PAW data and the cutoff, of 528 eV, are the defaults of the DFT code."]}, "run_times": {"this_property": ["r²SCAN single point (24 atoms, 98 k-points, spin-polarised): 30 s on 8 vCPUs (Intel Xeon).", "NumPy and SciPy, dipolar sum over the spin density: 14 s on 8 vCPUs (Intel Xeon).", "r²SCAN single point with force-theorem magnetic anisotropy, continued from the converged state, 2 runs (24 atoms, 98 k-points, spin-polarised): 1.9 min and 5.7 min (784-point k-mesh for the non-self-consistent bands) on 8 vCPUs (Intel Xeon).", "Together these used 67 vCPU-minutes."]}}